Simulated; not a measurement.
{"fragment": "SiCl4", "formula": "SiCl4", "face": "Ir(111)", "about": "Part of a network of reactions for the thermal atomic layer deposition of Ir on itself. The slab was cut from the crystal at rev-vdW-DF2's lattice (a = 3.859 Å), and is 11.1 Å thick, with its lowest 67% of atoms held. In rev-vdW-DF2's tests of this slab with Cl, CO and an adatom, a finer k-mesh than the energies' moved an energy of adsorption by up to 0.02 eV (1.0%), a wider cell (where the site was the same) by 0.05 eV (2.3%), and more held layers by 0.06 eV (2.9%), where the percentages are of those energies' mean size.", "method": "Plane-wave PAW DFT. rev-vdW-DF2 made the structures and vibrations, from starts that learned potentials proposed, and r²SCAN+rVV10, optB88-vdW and RPBE are single points on those structures. optB88-vdW is close kin to rev-vdW-DF2, so their agreement shows little, and RPBE has no dispersion, so it binds large fragments too weakly. A star marks what is adsorbed. Each fragment is alone in its cell on a clean face, where a film that grows is crowded and rough. Energies are electronic, with no zero-point energy unless they say so. The slab is Ir96, with its lowest 64 atoms held, in a cell of 1.03 nm² by 30 Å, with a dipole correction. Its k-mesh is 2×2 shifted for structures and 3×3 shifted for energies, which are extrapolated from a Gaussian smearing of 0.2 eV. Each energy had a search for lower electronic states. rev-vdW-DF2's also tested for a magnet, and the other methods have spin only where it found one. Free molecules and solids were relaxed in rev-vdW-DF2 too, in cells and meshes of their own, and each method has one cutoff for them and the slab. Atoms count as bonded within 1.22 times the sum of their covalent radii plus 0.1 Å, and hollows of different stacking aren't told apart. Wavenumbers are with the slab held still, so by the reduced mass the stretch of a bond to one of its atoms is too low, by up to about half where that atom is much the lighter.", "search": "The learned potential PET-MAD relaxed 112 starts, which were made by bringing the free molecule down onto the face, so a form that lies behind a barrier isn't among them. It then tried 96 changes to the lowest. Another learned potential relaxed 144 more starts. DFT relaxed 5 of the proposed structures.", "known_errors": ["Against 9 binding energies of H, O and small molecules on Ru, Rh and Ir, derived from measurements, the mean absolute error was 0.33 eV (29% of the mean size) in rev-vdW-DF2, 0.49 (43%) in r²SCAN+rVV10, 0.33 (29%) in optB88-vdW and 0.29 (25%) in RPBE. In rev-vdW-DF2, all of them were too strong. RPBE's error is mostly that of NH₃ and two alkanes, which it binds too weakly or not at all. In rev-vdW-DF2, 7 differences between them of over 0.2 eV (0.61 on average) were 25% off, and 100% had the right sign. So rev-vdW-DF2 missed our pass mark (0.2 eV and 25%, with differences under 50% off and 85% right in sign). Trends between faces are barely tested. No measured case had a halogen, a precursor or a large ligand, or was on Mo or a compound.", "A random 75 early fragments were searched again, about three times as hard and from another seed. In rev-vdW-DF2 that found a state over 0.1 eV lower (3% of a mean formation energy) in 6 of them, by at most 0.8 eV. The larger ones among them had had about 50 to 65 starts on PET-MAD, where later ones have 112."], "adsorption_energy_eV": {"reaction": "SiCl4(g) → SiCl4*", "rev-vdW-DF2": -0.47, "r²SCAN+rVV10": -0.65, "optB88-vdW": -0.59, "RPBE": 0.4, "range": "1.05 eV, 199% of their mean size (0.18 eV without RPBE)", "signs": "differ, but only by RPBE's"}, "formation_energy_eV": {"reaction": "4 HCl(g) + SiH4(g) → SiCl4* + 4 H2(g)", "rev-vdW-DF2": -3.63, "r²SCAN+rVV10": -3.97, "optB88-vdW": -3.85, "RPBE": -2.35, "range": "1.62 eV, 47% of their mean size (0.34 eV without RPBE)", "signs": "agree"}, "desorption": {"about": "Whole, by detailed balance with an ideal gas, assuming that every collision sticks with no barrier, on 15 sites a nm². It may react sooner. The adsorbate's atoms vibrate harmonically on a rigid slab, with imaginary modes and those under 50 cm⁻¹ raised to that, which understates the entropy of what is loosely bound.", "°C": [200, 300, 400], "rev-vdW-DF2_zero_point_change_on_adsorbing_eV": 0.02, "free_energy_of_adsorption_at_10_Pa_eV": {"rev-vdW-DF2": [0.7, 0.93, 1.15], "r²SCAN+rVV10": [0.52, 0.75, 0.97], "optB88-vdW": [0.58, 0.81, 1.03]}, "log10_rate_constant_per_s": {"rev-vdW-DF2": [11.2, 11.9, 12.3], "r²SCAN+rVV10": [9.3, 10.3, 11.0], "optB88-vdW": [10.0, 10.9, 11.5], "range": [1.9, 1.6, 1.3]}, "unbound_at_this_structure_or_too_weakly_bound_for_a_rate_in": ["RPBE"]}, "in_rev-vdW-DF2": {"bonded": "no bond to the slab", "bonds_to_the_slab_Å": "none, and the nearest contact is 3.33 Å", "own_bonds_Å": {"Cl1–Si2": 2.04, "Si2–Cl3": 2.04, "Si2–Cl4": 2.04, "Si2–Cl5": 2.03}, "bader_charge_e": 0.01, "bader_charges_e": {"Cl1": -0.71, "Si2": 2.86, "Cl3": -0.71, "Cl4": -0.71, "Cl5": -0.71}, "work_function_eV": {"clean": 5.75, "with_it": 5.29}, "largest_move_of_a_slab_atom_Å": 0.01, "wavenumbers_cm-1": "19 20 22 28 29 36 138 138 201 205 205 392 567 568 594", "structure_Å": "Cl1 0.00 0.00 3.31; Si2 1.66 -0.96 4.00; Cl3 3.33 -0.01 3.31; Cl4 1.66 -2.88 3.31; Cl5 1.66 -0.96 6.03"}, "run_times": ["a search for a fragment's poses with the learned potential PET-MAD (101 atoms): 521 s on 16 vCPUs (AMD EPYC).", "relaxations with a learned potential, and not DFT (101 atoms): 12 s on one shared H100.", "rev-vdW-DF2 relaxation of a slab, 6 runs (96 to 101 atoms): 58 to 305 s each on 16 vCPUs (AMD EPYC).", "rev-vdW-DF2 single point on a slab, with a search for lower electronic states, 3 runs (96 to 101 atoms): 37 to 512 s each on 16 vCPUs (AMD EPYC).", "r²SCAN+rVV10 single point on a slab, with a search for lower electronic states, 2 runs (96 to 101 atoms): 276 to 832 s each on 16 vCPUs (AMD EPYC, Intel Xeon).", "optB88-vdW single point on a slab, with a search for lower electronic states, 2 runs (96 to 101 atoms): 70 to 83 s each on 16 vCPUs (AMD EPYC).", "RPBE single point on a slab, with a search for lower electronic states, 2 runs (96 to 101 atoms): 52 to 68 s each on 16 vCPUs (AMD EPYC).", "rev-vdW-DF2 force constants of an adsorbate by finite differences in the DFT code (101 atoms): 842 s on 16 vCPUs (AMD EPYC)."]}